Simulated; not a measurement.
{"formula": "Ca2InSn", "space_group": "P4/mmm", "property": "Bader charges", "method": {"name": "r²SCAN, with Bader's analysis of the density", "program": "our DFT code", "known_error": "In our tests on over 100 crystals, our DFT code's and VASP's mean charges of an element differed by 0.01 e in the median, and by about 0.3 e at most, in perchlorates, where our DFT code's match a calculation with all the electrons."}, "notes": ["A Bader charge is not an oxidation state: in a salt it's usually smaller, and in an alloy it also counts how the atoms share the space.", "Our own script averages the atoms' charges, and gives any maximum of the density on a bond between two like atoms of a non-metal or metalloid to those atoms.", "Electrons between the atoms, as in an electride, count as an atom's unless the density has a maximum there.", "The values leave out spin–orbit coupling."], "values": {"mean_charges_e": {"Ca": 1.3, "In": -1.06, "Sn": -1.53}, "mean_basin_volumes_Å3": {"Ca": 15.4, "In": 37.7, "Sn": 42.4}}, "structure": {"cell": {"a": 4.925, "c": 4.571}, "sites": [["Ca", "2e", 0, 0.5, 0.5], ["In", "1a", 0, 0, 0], ["Sn", "1c", 0.5, 0.5, 0]], "relaxed_in": "r²SCAN", "starting_structure": "a calculated one from the Alexandria database"}, "ground_state": {"method": "r²SCAN", "program": "our DFT code", "energy_above_hull_meV_per_atom": 60, "magnetic_order": "none"}, "notes_on_the_results": {"notes": ["The remaining notes are on the crystal's structure and ground state.", "Another structure of this formula, one from Alexandria in space group P2_1/m, lies 43 meV per atom below the crystal."]}, "run_times": {"this_property": ["Our DFT code, r²SCAN single point with Bader charges (4 atoms, 1,936 k-points): 19 s on 4 vCPUs (Intel Xeon)."]}}